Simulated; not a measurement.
{"formula": "La2GaN3", "space_group": "C2/c", "property": "lattice thermal conductivity", "of": {"temperature_K": 300}, "method": {"name": "the phonons' Boltzmann equation with three-phonon, four-phonon and isotope scattering, and wave-like tunnelling between branches, on forces from r²SCAN", "program": "The DFT code, phono3py 4.13 and FourPhonon 1.3, with our own scripts for the force constants", "known_error": "In our test of r²SCAN near 300 K on 44 crystals that are bonded in three dimensions, it lay typically 13% above single crystals' measured values and 50% above polycrystals', and one in ten was off by a factor of 2."}, "notes": ["The crystal is taken as perfectly ordered, and any mixing of its elements on one kind of site, as in a solid solution, would usually lower the conductivity, and greatly if their masses differ widely.", "The conductivity is a mean over directions, for the perfect lattice as it is at 0 K, whether or not that survives to this temperature.", "The force constants were fitted to the forces in 70 randomly displaced supercells, with Born charges found by perturbation theory with r²SCAN.", "The strongest bonds set the cubic forces' share, which says little of a loosely held atom.", "The carriers' medians are weighted by the heat that each mode carries, and that of the free path needn't be the product of the other two. These medians follow whichever modes still carry the heat, so more scattering can raise them.", "Branches are counted from the lowest at each wavevector.", "The phonons' mesh has 270 wavevectors, and a listed mode's share of the heat is that of all its equivalent wavevectors together. The modes nearest Γ also stand for the longer waves that the mesh misses, so their shares, and those of the lowest frequencies, depend on the mesh.", "Tunnelling between branches is in the conductivity, and is left out of the shares of the heat and of the medians.", "The grains' walls are taken to scatter every phonon. The values by axis within one grain have the bulk crystal's tunnelling.", "An element's sites are numbered in the order in which the structure lists them.", "Wavevectors q are in the reciprocal axes of the conventional cell.", "The remaining notes are on the crystal's structure and ground state.", "The gap in r²SCAN is typically 20 to 30% too narrow, by our tests."], "structure": {"cell": {"a": 5.714, "b": 10.932, "c": 11.993, "beta": 93.48}, "sites": [["La", "8f", 0.2391, 0.1053, 0.4252], ["La", "8f", 0.2395, 0.2068, 0.8491], ["Ga", "8f", 0.2308, 0.4985, 0.3372], ["N", "4e", 0, 0.5982, 0.25], ["N", "4e", 0, 0.9926, 0.25], ["N", "8f", 0.1741, 0.3229, 0.3703], ["N", "8f", 0.2176, 0.1005, 0.0286]], "relaxed_in": "r²SCAN", "starting_structure": "a calculated one from the Materials Project"}, "values": {"conductivity_W_per_m_K": 2.7, "conductivity_by_axis_W_per_m_K": {"a": 2.7, "b": 2.6, "c": 2.8}, "isotopically_pure_conductivity_W_per_m_K": 2.7, "conductivity_in_100_nm_grains_W_per_m_K": 2.0, "conductivity_by_axis_within_one_100_nm_grain_W_per_m_K": {"a": 2.0, "b": 1.9, "c": 2.2}, "frequency_below_which_heat_is_carried_in_100_nm_grains_cm-1": {"50%": 63, "90%": 269}, "percent_of_heat_by_the_lowest_three_branches_in_100_nm_grains": 52, "lattice_thermal_diffusivity_mm2_per_s": 1.2, "isochoric_heat_capacity_MJ_per_m3_K": 2.22, "heat_carriers": {"median_free_path_nm": 30, "median_speed_km_per_s": 2.8, "median_lifetime_ps": 8.0, "percent_of_heat_capacity_that_carries_half_the_heat": 0.53}, "frequency_below_which_heat_is_carried_cm-1": {"50%": 49, "90%": 191}, "percent_of_heat_by_frequency_cm-1": {"0 to 50": 51, "50 to 100": 28, "100 to 150": 8, "150 to 200": 3, "200 to 250": 2, "250 to 300": 1, "300 to 350": 1, "350 to 400": 1, "over 400": 4}, "percent_of_heat_by_branch": {"1": 19, "2": 27, "3": 16, "4": 5, "5": 8, "6": 1, "7 to 72": 23}, "modes_that_carry_the_most_heat": [{"branch": 3, "at": "q = (0, 1/5, 0)", "equivalent_wavevectors": 2, "frequency_cm-1": 36, "speed_km_per_s": 5.8, "lifetime_ps": 32, "percent_of_heat": 5.4}, {"branch": 3, "at": "q = (1/9, 0, 0)", "equivalent_wavevectors": 2, "frequency_cm-1": 32, "speed_km_per_s": 4.8, "lifetime_ps": 33, "percent_of_heat": 4.3}, {"branch": 2, "at": "q = (1/9, 0, 0)", "equivalent_wavevectors": 2, "frequency_cm-1": 22, "speed_km_per_s": 3.5, "lifetime_ps": 50, "percent_of_heat": 3.5}, {"branch": 2, "at": "q = (0, 1/5, 0)", "equivalent_wavevectors": 2, "frequency_cm-1": 20, "speed_km_per_s": 3.2, "lifetime_ps": 55, "percent_of_heat": 2.9}, {"branch": 5, "at": "q = (0, 1/5, 1/3)", "equivalent_wavevectors": 4, "frequency_cm-1": 66, "speed_km_per_s": 5.4, "lifetime_ps": 6.8, "percent_of_heat": 2.7}, {"branch": 2, "at": "q = (1/9, 1/5, 0)", "equivalent_wavevectors": 4, "frequency_cm-1": 30, "speed_km_per_s": 3.3, "lifetime_ps": 25, "percent_of_heat": 2.7}, {"branch": 1, "at": "q = (1/9, 1/5, 0)", "equivalent_wavevectors": 4, "frequency_cm-1": 26, "speed_km_per_s": 2.8, "lifetime_ps": 34, "percent_of_heat": 2.6}, {"branch": 2, "at": "q = (0, 1/5, 1/3)", "equivalent_wavevectors": 4, "frequency_cm-1": 36, "speed_km_per_s": 3.1, "lifetime_ps": 19, "percent_of_heat": 2.4}], "heat_capacity_weighted_anharmonic_linewidth_percent_of_frequency": 2.8, "cubic_forces_at_classical_thermal_displacements_percent_of_harmonic": 15, "four_phonon_percent_of_heat_carrying_phonons_scattering": 10, "tunnelling_percent_of_conductivity": 16}, "ground_state": {"method": "r²SCAN", "program": "dft", "energy_above_hull_meV_per_atom": 0, "magnetic_order": "none"}, "notes_on_the_results": {"notes": ["The conductivity would be 9% higher without four-phonon scattering, and unchanged in the relaxation-time approximation.", "Our own correction for the longest sound waves, which phono3py's mesh samples poorly, gives 14% of the conductivity.", "Tunnelling isn't calculated again for the mean values without four-phonon scattering, with one isotope of each element and in grains, but is held at 0.44 W/(m K).", "By the fitted force constants, the lowest optical mode at Γ is 63 cm⁻¹, moving the atoms mostly along a, with 77% of its kinetic energy on La (51% on La1 and 25% on La2) and 14% on Ga; and the lowest mode of the waves that double the cell, at q = (0, 0, 1/2), is 43 cm⁻¹, moving the atoms mostly along a, with 76% of its kinetic energy on La (43% on La1 and 33% on La2) and 16% on Ga.", "A separate calculation of its harmonic spectrum, by frozen waves, found no imaginary mode at its own wavevectors."]}, "run_times": {"this_property": ["Drawing of randomly displaced supercells: 2 s on 4 vCPUs (AMD EPYC).", "r²SCAN single point, 68 runs: from 11 s (72 atoms, 4 k-points) to 46 s (120 atoms, 6 k-points) on 16 vCPUs (AMD EPYC), summing to 24 min.", "r²SCAN single point, 6 runs (72 atoms): from 26 s (2 k-points) to 33 s (3 k-points) on 4 vCPUs (AMD EPYC), summing to 3.0 min.", "r²SCAN DFPT permittivity and Born charges with their ground state (24 atoms, 48 k-points, further k-points of its own for the field's response): 40 s on 16 vCPUs (AMD EPYC).", "phono3py and FourPhonon, phonon Boltzmann transport with three-phonon scattering and randomly sampled four-phonon processes, after a fit of force constants to given forces (24 atoms, 270 three-phonon q-points): 8.7 min on 16 vCPUs (AMD EPYC).", "Together these used 9.1 vCPU-hours."]}}